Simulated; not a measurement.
{"formula": "CaTiIr", "space_group": "P4/nmm", "property": "a calculation that gave no result", "of": {"calculation": "magnetocrystalline anisotropy", "settings": {"functional": "r2SCAN", "self-consistent": false}}, "method": {"name": "magnetocrystalline anisotropy, for the crystal as relaxed in r²SCAN", "program": "dft"}, "caution": "The crystal's structure or ground state is in some doubt; see the notes after the results.", "structure": {"origin_choice": 2, "cell": {"a": 4.28, "c": 7.248}, "sites": [["Ca", "2c", 0.25, 0.25, 0.3547], ["Ti", "2a", 0.75, 0.25, 0], ["Ir", "2c", 0.25, 0.25, 0.8161]], "relaxed_in": "r²SCAN", "starting_structure": "a calculated one from the Alexandria database"}, "ground_state": {"method": "r²SCAN", "program": "dft", "energy_above_hull_meV_per_atom": 24, "magnetic_order": "ferromagnetic", "kind_of_order_is_decided_in_this_method": false}, "notes_on_the_results": {"notes": ["The anisotropy is not settled, since the spins' response to spin–orbit coupling could not be solved.", "The remaining notes are on the crystal's structure and ground state.", "The magnetic order is undecided, since the lowest states are too close to rank with confidence. DFT often gives a metal weak moments that the real one lacks, so this one's may not be real."]}, "run_times": {"this_calculation": ["r²SCAN single point with force-theorem magnetic anisotropy, stopped by an error, 3 runs (6 atoms, 405 k-points, spin-polarised): 29 to 91 s each on 16 vCPUs (AMD EPYC), summing to 2.6 min."]}}